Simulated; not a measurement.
{"formula": "HfTi2Ga", "space_group": "P4/mmm", "property": "optical response and colour of a metal", "method": {"name": "r²SCAN", "program": "dft", "known_error": "In our tests on 21 metals, its reflectance near 633 nm missed the measured one by 4 percentage points in the median, but by 19 to 28 in copper, TiN and AuAl₂, and in an earlier test by 38 in VN."}, "notes": ["The spectrum is that of independent particles, without local fields or spin–orbit coupling. The free electrons' damping isn't calculated, but taken as 0.1 eV. The transitions between bands are smeared by 0.1 eV, and their lifetimes, which would smooth peaks and dips, are left out.", "A reflectance is a flat surface's at normal incidence, and the colour is that of its mirror reflection in daylight. They and ε are means over polarisations. The film is free-standing and has that mean ε, and the sunlight is AM1.5G. The sphere is far smaller than the wavelength, and a value for a range is a mean over photon energy.", "These are the figures of the magnetic order that is given, and can change much with that order. The plasma energy and colour can be far off if the moments are false.", "The lowest plasmon is taken as the first energy at which ε₁ rises through zero with an ε₂ under 2, or under 5 if that zero is sharp. The strongest peak of energy loss can lie far higher. Over 8 eV ε₁ often grazes zero, so the plasmon can be many eV wide, and another zero could have counted. Its energy hasn't been tested against measurement.", "The remaining notes are on the crystal's structure and ground state.", "r²SCAN can give a metal moments that are too large, or that the real one lacks, and can choose the wrong order."], "values": {"unscreened_plasma_energy_of_free_electrons_eV": 3.01, "least_unscreened_plasma_energy_over_polarisations_eV": 2.77, "polarisation_of_plasmon_and_onset": "along c", "lowest_plasmon_eV": 17.48, "interband_onset_eV": null, "reflectance_percent": {"450 nm": 55, "550 nm": 58, "633 nm": 59, "650 nm": 60}, "permittivity_at_633_nm": {"ε1": -3.5, "ε2": 24}, "interband_ε2": {"0.5 eV": 83, "0.75 eV": 51, "1 eV": 47, "1.25 eV": 35, "1.5 eV": 26, "2 eV": 23, "3 eV": 12, "5 eV": 7.2}, "plasmonic_quality_−ε1/ε2_at_633_nm": 0.15, "colour_CIELAB": {"L*": 81, "a*": -1, "b*": 3, "C*": 3}, "sunlight_absorbed_by_an_opaque_piece_percent": 40, "daylight_through_a_10_nm_film_percent": 20, "width_of_hyperbolic_range_eV": 0.0, "absorption_of_a_small_sphere_in_water_um2_per_um3": {"400 to 700 nm": 15, "700 to 1350 nm": 4.4}, "mean_interband_ε2_from_800_to_2500_nm": 46}, "structure": {"cell": {"a": 4.129, "c": 4.107}, "sites": [["Hf", "1a", 0, 0, 0], ["Ti", "2e", 0, 0.5, 0.5], ["Ga", "1c", 0.5, 0.5, 0]], "relaxed_in": "r²SCAN", "starting_structure": "a calculated one from the Alexandria database"}, "ground_state": {"method": "r²SCAN", "program": "dft", "energy_above_hull_meV_per_atom": 74, "magnetic_order": "antiferromagnetic"}, "notes_on_the_results": {"notes": ["The free electrons' plasma energy is 3.01 eV (2.8 across c and 3.4 along c). The plasmon is given for light polarised along c, where the crystal conducts best. That polarisation's ε₁ first rises through zero at 1.57 eV, but with an ε₂ of 28 that is too damped to count as a plasmon. The lowest zero that is sharp, or has little loss, is the plasmon at 17.48 eV.", "Up to 8 eV, the mean ε₂ of the transitions between bands has a local peak of 9.1 at 6.4 eV. For light polarised along c, the ε₂ of the transitions between bands is already over 1 at 0.3 eV, the lowest energy that is looked at, so no onset is given. A clear window, in which it stays under 1 just above the plasmon, is looked for only where the plasmon lies under 5 eV.", "At 633 nm, depending on the polarisation, it reflects 60% across c and 58% along c, a contrast of 2 points.", "The absorption of a small sphere of it in water has no strong, clear peak between 0.5 and 5 eV, but rises to 63 μm² per μm³ by 5 eV. The sphere's plasmon needs ε₁ near −3.5 and a small ε₂.", "From 5.13 eV to 6.30 eV, ε₁ is negative for one polarisation and positive for another, and that is the widest of several such stretches. But to count as hyperbolic it has to be larger in size than ε₂ in both, and no such range is 0.05 eV wide. Within that stretch it comes nearest at 5.44 eV, where ε is 1.6 + 7.3i across c and −3.3 + 9.5i along c."]}, "run_times": {"this_property": ["r²SCAN single point with independent-particle optics (8 atoms, 1,568 k-points, 784-point k-mesh for the optics, 136 bands, k·p interpolation between the k-points, spin-polarised): 2.1 min on 16 vCPUs (Intel Xeon)."]}}